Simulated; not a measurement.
{"defect": "N in place of Si", "passivant": "H", "place": "8.3 Å into the Si from interface 1, Si(001) under SiO₂", "stack": "SiO₂ on Si(001) (model 2)", "series": ["H beside N on the Si site of Si in a stack of SiO₂ on Si(001) (model 2), by its depth at interface 1, Si(001) under SiO₂"], "model": "The clean cell has 257 atoms and is 12.2 × 12.2 Å in the plane. It repeats 18 Å of Si and 12 Å of amorphous SiO₂, with no vacuum. In the plane the Si has r²SCAN's lattice constant (a = 5.444 Å). The film is one small, fully bonded network of about 2.2 g/cm³, which stands in for the glass. The channel's atoms with one, two and three bonds to O number 5, 4 and 3 at interface 1, and 3, 4 and 5 at interface 2. The cell is one of 48 networks that were annealed by switching bonds under a model of springs, with six H atoms on chosen sorts of site. The learned potential PET-MAD relaxed the lowest, and r²SCAN chose among eight for a low energy, a clean gap, a small field in the channel and a usual density. The cell was aged until 47 anneals and pushes with PET-MAD proposed nothing that r²SCAN put 0.01 eV lower. r²SCAN then relaxed its atoms and its period. A real interface has many local structures, and this is only one.", "method": "Plane-wave PAW DFT in our DFT code, with waves that fade out about a cutoff of 510 eV and end at 561, the one k-point (¼, ¼, ¼) and 0.01 eV of Gaussian smearing. The meta-GGA r²SCAN and the screened hybrid HSE06 each relaxed all the atoms, at a fixed lattice. The learned potential PET-MAD, which knows no charge, relaxed 46 starts of the bare defect and 78 with the passivant, and proposed their forms. Rough neutral single points, and then the relaxed states' orbitals, suggested which charges could be stable with the Fermi level between about -0.2 and 1.4 eV on HSE06's scale below. No charge past ±4 was tried, nor past ±2 in a cell that differs from the clean one only by an O atom or an added H. r²SCAN relaxed the likeliest forms, and any that were built by rule, with the charge +1, 0 or −1 when bare and +2, +1, 0, −1 or −2 with the passivant. In each charge that the bare defect or the passivated one held, it also relaxed any new form among the lowest two that another learned potential found from those forms and 32 or more distortions. For the bare and the passivated defect that search had two rounds, whose starts and forms are counted together, repeats included. The second had more and other distortions, and handed up to twice as many forms to r²SCAN. HSE06 relaxed the lowest of them, and further starts. Each charge's lowest state was then solved again with a free spin and a search for lower electronic states. A charge counts only if it stays at the defect, and its periodic images are removed by this study's own solution of Komsa and Pasquarello's model for layered dielectrics. The single points are only of the charges that HSE06 holds. So small a cell can't show a shallow level. A layer's band edges are calculated apart, in the same functional on a k-mesh, and lined up by the potential at its inner atoms. They are the bulk material's, and lack a thin layer's confinement, though a monolayer's are those of the lone sheet. A crystal's have r²SCAN's shift from spin–orbit coupling, which nothing else has, and a glass's lie in the tails of its bands. No energy has vibrations or temperature.", "known_errors": "Against 10 measured activation energies of H₂'s reaction with dangling bonds and of the H's loss, with zero-point terms, HSE06 was 0.35 eV off on average (16% of their size). That missed our marks, but beat predicting no change between like cases. The others' mean misses were: HISS 0.36 eV (17%), r²SCAN 0.39 eV (18%). At the Si and Ge of a channel, its barriers counted from H₂ in the gas were on average 0.33 eV too low (21%), and its energies to free an H atom 0.48 eV too high (18%). Some of the measured barriers count from H₂ dissolved in the oxide, which could move that first error by 0.1 eV (6%) either way. Those are all in Si, SiGe, SiC or SiO₂, and no other material's, passivant's or step's energy was checked. r²SCAN's anharmonic X–H stretches were on average 2.6% from 12 measured ones, some of them on free surfaces. That failed our check, as it did no better between like cases than predicting no change. Against 10 measured levels of dangling bonds at Si and SiC under SiO₂, HSE06 was 0.58 eV off on average (28% of the gap). That failed our check, as it did no better between like cases than predicting no change. On Si its +1/0 levels were on average 0.31 eV too low (28%), and its 0/−1 levels 0.13 eV too high (12%). On SiC those of a C adatom over a second-layer C, which may not be the measured centre, were 2.01 eV too high (62%). Against 46 measured levels of main-group defects in bulk crystals, placed in the middle of such stacks' channels, HSE06 gave a value for 43, and was 0.13 eV off on average (7% of the gap). That missed our marks, but beat predicting no change between like cases. Against 24 measured levels of transition metals placed likewise, HSE06 was 0.18 eV off on average (13% of the gap). That passed our check. Against 9 measured levels in insulators, which are less surely assigned, HSE06 gave a value for 7, and was 0.54 eV off on average (8% of the insulator's calculated gap), mostly too low. That missed our marks, but beat predicting no change between like cases. Against 36 measured valence offsets at insulators, HSE06 was 0.73 eV off on average (36% of their size), mostly too low. That missed our marks, but beat predicting no change between like cases. HSE06's isotropic hyperfine couplings were a median of 22% from 9 measured ones. That missed our marks, but beat predicting no change between like cases. This stack's HSE06 barrier for holes from Si into amorphous SiO₂, as a mean over its interfaces, is 0.73 eV (16%) under the median of 4 laboratories' measurements. This stack's HSE06 barrier for electrons from the valence edge of Si into amorphous SiO₂, as a mean over its interfaces, is 0.51 eV (12%) under the median of 2 laboratories' measurements. A 4×4 k-mesh moved r²SCAN's formation energies of seven defects by up to 0.03 eV (about 1%) in a stack on Si that is 12 Å wide, and a Si vacancy's by 0.18 eV (about 5%) in one of 11 Å. The search for forms had one round unless the method says two, and it can miss a lower one, above all in a glass. After one round, a harder search put some charge over 0.1 eV lower in r²SCAN in 18 of 70 random defects, by 0.55 eV on average (19% of those formation energies) and up to 1.3. After two, a third round did so in 8 of 50 others, by 0.47 eV on average (23% of those formation energies) and up to 1.0. A state with fewer than two unpaired electrons had our DFT code's light search for lower electronic states, and its standard one lowered none of 180 such states. In 139 defects, VASP's r²SCAN levels on the same structures differed by 0.02 eV on average (0.8% of the first layer's HSE06 gap). In 73 cases drawn at random, a wider search from another seed found a passivated form over 0.1 eV lower in r²SCAN for 21, by up to 3.44 eV (74% of its binding energy). In 69 cases, VASP's r²SCAN binding energy on the same structures differed by 0.03 eV on average (0.5%).", "notes": ["In HSE06's charge 0 the passivant isn't bonded to N258, as it is in the rest. A level between the two sorts moves the passivant, which may have a barrier.", "The lone interstitial: In HSE06's charge +1 it brings the new bonds Si45–H258 and Si54–H258. In HSE06's charge −1 it brings the new bond Si54–H258.", "With the passivant: At a level outside the gap of Si, one of the two charges would in time give its carrier to those bands. It stays at the defect here, since this thin cell's gap is wider or its own atoms hold it.", "The interstitial H that some binding energies count from isn't at the named place in every charge. In HSE06 its charge −1 lies 8.9 Å into the Si."], "conventions": "Edges, levels and orbitals count from each functional's own valence edge of Si, where that layer comes nearest to the bare defect, though a lone interstitial inside that layer counts from the edge at its own place. A built-in field makes that edge vary with depth, which moves any energy that changes the charge. A binding energy is what it takes to remove the passivant, and a reaction energy is negative where passivation gives energy off. An energy at an edge or at mid-gap has the Fermi level there in Si, and each defect in its lowest held charge. Atoms keep their numbers in the clean stack, added ones follow those, and z runs across the layers. Each near atom is at its periodic image nearest the defect, so a bond may cross the cell's edge. An IAO charge is an atom's charge in our DFT code's intrinsic atomic orbitals.", "band_edges_eV": {"HSE06": {"Si": {"valence": 0.0, "conduction": 1.13}, "amorphous SiO₂": {"valence": -3.75, "conduction": 3.72}}, "HISS": {"Si": {"valence": 0.0, "conduction": 1.41}, "amorphous SiO₂": {"valence": -4.22, "conduction": 4.32}}, "TASK": {"Si": {"valence": 0.0, "conduction": 1.0}, "amorphous SiO₂": {"valence": -3.47, "conduction": 5.03}}, "r²SCAN": {"Si": {"valence": 0.0, "conduction": 0.76}, "amorphous SiO₂": {"valence": -3.15, "conduction": 3.22}}, "G₀W₀ from HSE06, in the bulk crystal, on HSE06's scale, with no like correction to the defect's levels": {"known_error": "G₀W₀'s edges aren't shown to be better than the hybrids'. It has no vertex terms or vibrations, its gap of Si is 1.41 eV, or 26% over the 1.12 measured at room temperature, and a start from r²SCAN made seven crystals' gaps 6 to 15% narrower.", "Si": {"valence": -0.55, "conduction": 0.86}}}, "binding_energy_eV": {"against a free H atom": {"with both in charge +1": {"HSE06": 2.19, "HISS": 2.31, "r²SCAN": 2.27}, "with both in charge 0": {"HSE06": 2.95, "HISS": 3.02, "r²SCAN": 2.96}, "at the valence edge": {"HSE06": 2.58, "HISS": 2.57, "r²SCAN": 2.88}, "at mid-gap": {"HSE06": 2.95, "HISS": 3.02, "r²SCAN": 2.96}, "at the conduction edge": {"HSE06": 2.71, "HISS": 2.83, "r²SCAN": 2.88}}, "against interstitial H, as found at one place 7.0 Å into the Si": {"at the valence edge, where HSE06 gives that the charge +1": {"HSE06": 1.15, "r²SCAN": 1.58}, "at mid-gap, where HSE06 gives that the charge +1": {"HSE06": 2.09, "r²SCAN": 2.04}, "at the conduction edge, where HSE06 gives that the charge −1": {"HSE06": 1.69, "r²SCAN": 1.9}}}, "reaction_energy_at_mid-gap_eV": {"exchanging atoms with H₂ molecules": {"HSE06": -0.69, "HISS": -0.76, "r²SCAN": -0.63}}, "effect on the gap of Si": {"bare, it has a deep level in the gap; with the passivant, it is neutral across the gap": ["HSE06", "HISS", "TASK", "r²SCAN"]}, "lowest_held_charges_as_the_Fermi_level_rises_through_that_gap": {"bare": {"HSE06": ["+1", "0", "−1"], "HISS": ["+1", "0", "−1"], "TASK": ["+1", "0", "−1"], "r²SCAN": ["+1", "0", "−1"]}, "passivated": {"HSE06": ["0"], "HISS": ["0"], "TASK": ["0"], "r²SCAN": ["0"]}}, "charge_transition_levels_eV": {"bare": {"+1/0": {"HSE06": 0.38, "HISS": 0.45, "TASK": 0.03, "r²SCAN": 0.08}, "0/−1": {"HSE06": 0.89, "HISS": 1.21, "TASK": 0.76, "r²SCAN": 0.67}}, "passivated": {"+1/0": {"HSE06": -0.39, "HISS": -0.26, "TASK": -0.85, "r²SCAN": -0.61}}}, "agreement_of_the_functionals": {"spread_of_the_binding_energy_at_mid-gap": "0.07 eV, or 2% of HSE06's binding energy", "all_give_the_reaction_with_the_elements_one_sign": true}, "bare_at_mid-gap_in_HSE06": [{"charge": "0", "net_spin_moment_mu_B": 1, "atoms": [{"atom": "N258", "bonds_angstrom": {"Si81": 1.827, "Si62": 1.835, "Si64": 1.836}, "bond_angles_degrees": [117.5, 117.8, 120.1], "iao_charge": -0.96}, {"atom": "Si85", "bonds_angstrom": {"Si75": 2.306, "Si94": 2.319, "Si95": 2.327}, "bond_angles_degrees": [110.2, 112.1, 113.9], "iao_charge": -0.03, "iao_charge_in_the_clean_stack": 0.0}], "new_bonds_angstrom": {"Si62–N258": 1.83, "Si64–N258": 1.84, "Si81–N258": 1.83}, "largest_move_of_a_host_atom_angstrom": {"within 5 Å": 0.41, "beyond": 0.16}, "hirshfeld_spins": {"Si85": 0.49}, "hyperfine_couplings_MHz": [{"atom": "Si85", "isotope": "Si-29", "isotropic": -260.3, "principal_values": [-390.6, -195.4, -195.0]}, {"atom": "Si86", "isotope": "Si-29", "isotropic": -30.1, "principal_values": [-39.5, -26.1, -24.9]}, {"atom": "N258", "isotope": "N-14", "isotropic": 28.9, "principal_values": [26.1, 26.1, 34.4]}, {"atom": "Si75", "isotope": "Si-29", "isotropic": 8.5, "principal_values": [4.9, 9.4, 11.3]}], "localised_orbitals": [{"eV": 1.16, "spin": "down", "filling": 0.0, "share_on_the_near_atoms": 0.53, "largest_shares": {"Si85": 0.29, "N258": 0.06}}], "included_correction_for_periodic_images_eV": 0.0}], "passivated_in_HSE06": [{"charge": "+1", "net_spin_moment_mu_B": 1, "atoms": [{"atom": "N258", "bonds_angstrom": {"H259": 1.047, "Si81": 1.96, "Si62": 1.98, "Si64": 1.982}, "bond_angles_degrees": [100.2, 100.2, 100.7, 116.0, 116.2, 118.2], "iao_charge": -0.78}, {"atom": "H259", "bonds_angstrom": {"N258": 1.047}, "iao_charge": 0.26}, {"atom": "Si85", "bonds_angstrom": {"Si75": 2.298, "Si94": 2.312, "Si95": 2.319}, "bond_angles_degrees": [113.5, 115.4, 117.3], "iao_charge": -0.07, "iao_charge_in_the_clean_stack": 0.0}], "new_bonds_angstrom": {"Si62–N258": 1.98, "Si64–N258": 1.98, "Si81–N258": 1.96, "N258–H259": 1.05}, "largest_move_of_a_host_atom_angstrom": {"within 5 Å": 0.39, "beyond": 0.13}, "hirshfeld_spins": {"Si85": 0.43, "H259": 0.07}, "hyperfine_couplings_MHz": [{"atom": "Si85", "isotope": "Si-29", "isotropic": -96.5, "principal_values": [-222.1, -33.9, -33.6]}, {"atom": "N258", "isotope": "N-14", "isotropic": 38.3, "principal_values": [35.2, 35.2, 44.5]}, {"atom": "H259", "isotope": "H-1", "isotropic": -22.1, "principal_values": [-42.6, -42.6, 19.0]}, {"atom": "Si75", "isotope": "Si-29", "isotropic": 10.1, "principal_values": [5.5, 11.3, 13.4]}], "localised_orbitals": [{"eV": 0.48, "spin": "down", "filling": 0.0, "share_on_the_near_atoms": 0.67, "largest_shares": {"Si85": 0.23, "H259": 0.13, "N258": 0.04}}], "included_correction_for_periodic_images_eV": 0.07}, {"charge": "0", "net_spin_moment_mu_B": 0, "atoms": [{"atom": "N258", "bonds_angstrom": {"Si81": 1.82, "Si62": 1.828, "Si64": 1.828}, "bond_angles_degrees": [118.7, 119.0, 121.5], "iao_charge": -0.96}, {"atom": "H259", "bonds_angstrom": {"Si85": 1.471}, "iao_charge": -0.07}], "new_bonds_angstrom": {"Si62–N258": 1.83, "Si64–N258": 1.83, "Si81–N258": 1.82, "Si85–H259": 1.47}, "largest_move_of_a_host_atom_angstrom": {"within 5 Å": 0.42, "beyond": 0.18}, "included_correction_for_periodic_images_eV": 0.0, "near_atoms_angstrom": {"N258": [-0.78, -0.27, -0.59], "H259": [0.78, 0.27, 0.59], "Si62": [-0.86, 1.39, -1.35], "Si64": [0.14, -1.64, -1.37], "Si81": [-1.87, -0.64, 0.82], "Si85": [1.93, 0.66, 1.42], "Si93": [-1.28, -2.38, 2.39], "Si91": [-2.51, 1.11, 2.38], "Si54": [1.0, 2.21, -2.7], "Si55": [2.12, -1.19, -2.74], "Si71": [-1.31, 3.43, -0.07], "Si73": [0.98, -3.55, -0.08], "Si95": [2.42, -1.25, 2.66], "Si75": [3.6, 1.24, -0.07], "Si94": [1.19, 2.48, 2.63], "Si51": [-2.71, 1.12, -2.78], "Si53": [-1.44, -2.55, -2.83], "Si79": [-3.87, -1.37, -0.17], "Si41": [-2.07, -0.69, -4.11]}}], "hydrogen's_vibrations_in_r²SCAN": {"charge": "0", "stretches_with_only_that_bond's_atoms_moving_per_cm": [{"bond": "Si85–H259", "length_angstrom": 1.471, "with_H": {"harmonic": 2272, "anharmonic_fundamental": 2180}, "with_D": {"harmonic": 1635, "anharmonic_fundamental": 1588}}], "harmonic_modes_of_its_H_with_all_other_atoms_held_per_cm": [565, 578, 2239], "their_zero_point_energy_eV": {"H": 0.21, "D": 0.148}}, "higher_forms_with_the_passivant": {"charge +1": {"r²SCAN": [{"eV_higher": 0.04, "net_spin_moment_mu_B": 1, "new_bonds_angstrom": {"Si62–N258": 1.98, "Si81–N258": 1.99, "Si85–N258": 2.0, "N258–H259": 1.05}}, {"eV_higher": 0.07, "net_spin_moment_mu_B": 1, "new_bonds_angstrom": {"Si64–N258": 1.98, "Si81–N258": 1.99, "Si85–N258": 1.99, "N258–H259": 1.05}}, {"eV_higher": 0.58, "net_spin_moment_mu_B": 1, "new_bonds_angstrom": {"Si62–N258": 2.01, "Si64–N258": 2.0, "Si85–N258": 1.99, "N258–H259": 1.03}}]}, "charge 0": {"r²SCAN": [{"eV_higher": 0.08, "net_spin_moment_mu_B": 0, "new_bonds_angstrom": {"Si62–N258": 1.83, "Si64–H259": 1.47, "Si81–N258": 1.83, "Si85–N258": 1.84}}, {"eV_higher": 0.16, "net_spin_moment_mu_B": 0, "new_bonds_angstrom": {"Si62–H259": 1.47, "Si64–N258": 1.83, "Si81–N258": 1.84, "Si85–N258": 1.83}}, {"eV_higher": 0.62, "net_spin_moment_mu_B": 0, "new_bonds_angstrom": {"Si62–N258": 1.95, "Si64–N258": 1.95, "Si81–N258": 1.94, "N258–H259": 1.13}}, {"eV_higher": 0.67, "net_spin_moment_mu_B": 0, "new_bonds_angstrom": {"Si62–N258": 1.94, "Si81–N258": 1.95, "Si85–N258": 1.96, "N258–H259": 1.12}}, {"eV_higher": 0.72, "net_spin_moment_mu_B": 0, "new_bonds_angstrom": {"Si64–N258": 1.95, "Si81–N258": 1.96, "Si85–N258": 1.96, "N258–H259": 1.11}}, {"eV_higher": 1.16, "net_spin_moment_mu_B": 0, "new_bonds_angstrom": {"Si62–N258": 1.98, "Si64–N258": 1.97, "Si85–N258": 1.97, "N258–H259": 1.03}}]}}, "charges_tried_and_not_held_with_the_passivant": {"r²SCAN": {"−1": "an electron lay in the stack's own empty states, wholly or in part"}}, "run_times": ["r²SCAN relaxation in our DFT code, 29 runs (257 to 258 atoms): 65 to 490 s each on 16 vCPUs (AMD EPYC).", "search of the defect's forms with the learned potential PET-MAD, 6 runs (257 to 258 atoms): 182 to 664 s each on 16 vCPUs (AMD EPYC, Intel Xeon).", "r²SCAN single point with a search for lower states in our DFT code, 4 runs (257 to 258 atoms): 109 to 141 s each on 16 vCPUs (AMD EPYC).", "r²SCAN rough single points on the proposed forms in our DFT code, 16 runs (257 to 258 atoms): 26 to 130 s each on 16 vCPUs (AMD EPYC, AMD EPYC 9755, Intel Xeon, Intel Xeon 6975P-C).", "r²SCAN relaxation in our DFT code, 48 runs (257 to 258 atoms): 11 to 24 s each on one H100.", "relaxations with a learned potential, and not DFT, 16 runs (257 to 258 atoms): 3 to 12 s each on one shared H100.", "r²SCAN single point with a search for lower states in our DFT code, 6 runs (257 to 258 atoms): 12 to 14 s each on one H100.", "HSE06 relaxation in our DFT code, 4 runs (257 to 258 atoms): 16 to 23 s each on one H200.", "HSE06 single point with a search for lower states in our DFT code, 4 runs (257 to 258 atoms): 32 to 42 s each on one H200.", "HSE06 relaxation in our DFT code, 8 runs (257 to 258 atoms): 15 to 26 s each on one H100.", "HSE06 single point with a search for lower states in our DFT code, 5 runs (257 to 258 atoms): 34 to 38 s each on one H100.", "HISS single point with a search for lower states in our DFT code, 5 runs (257 to 258 atoms): 49 to 50 s each on one H100.", "HISS single point with a search for lower states in our DFT code (257 atoms): 46 s on one H200.", "TASK single point with a search for lower states in our DFT code, 5 runs (257 to 258 atoms): 12 to 14 s each on one H100.", "TASK single point with a search for lower states in our DFT code (257 atoms): 122 s on 16 vCPUs (AMD EPYC).", "r²SCAN displacements of hydrogen in our DFT code (258 atoms): 639 s on 16 vCPUs (AMD EPYC 9755)."]}